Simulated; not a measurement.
{"formula": "ZnGeP2", "space_group": "I-42d", "property": "the electronic and static permittivities, Born charges and optical vibrations at Γ", "method": {"name": "the dielectric response, starting from the crystal as relaxed in HSEsol", "program": "our DFT code", "run_in": "HSEsol", "by_quantity": ["birefringence: HSEsol, of the electrons alone, at long wavelengths; in size", "refractive index: HSEsol, of the electrons alone, at long wavelengths"], "in_general": "Perturbation theory gives the electronic permittivity and, except in most magnets, the Born charges. Where it can't take the ground state's functional, another stands in. Harmonic vibrations give the ions' part. Against measurements, r²SCAN's electronic permittivity was typically 5% off (HSE06's 2%), at worst 31% high or 66% low, and the top frequency 3%. Across 120 crystals, r²SCAN's static permittivity was typically 4% off below 20, and 21% above. Our DFT code gives the electrons' response and force constants. A repeat uses VASP. Our own scripts take slopes where runs give only forces or Berry phases, impose symmetry and sum rules, find the modes, and apply Gonze and Lee's formulas.", "caveats": ["Our DFT code calculated the response to a field and the vibrations at Γ by perturbation theory in HSEsol, for the relaxed crystal. The force constants come from a coarser k-mesh than usual, and are corrected by the change that r²SCAN shows between the two. The field's k-mesh was a little too coarse. So the response is corrected by two thirds of the change that r²SCAN shows from that mesh to a converged one, since HSE06's electronic permittivity changed by about that share in our tests."]}, "values": {"electronic_permittivity": 9.76, "static_permittivity": 11.3, "refractive_index": 3.124, "birefringence": 0.031, "lowest_optical_vibration_at_Γ_in_cm⁻¹": 100, "highest_vibration_at_Γ_without_the_longitudinal_shift_in_cm⁻¹": 411, "highest_vibration_at_Γ_with_the_longitudinal_shift_in_cm⁻¹": 419}, "structure": {"cell": {"a": 5.424, "c": 10.655}, "sites": [["Zn", "4a", 0, 0, 0], ["Ge", "4b", 0, 0, 0.5], ["P", "8d", 0.256, 0.25, 0.125]], "relaxed_in": "HSEsol", "starting_structure": "a measured one from the Crystallography Open Database"}, "notes_on_the_results": {"notes": ["Our DFT code calculated the response to a field and the vibrations at Γ by perturbation theory in HSEsol, for the relaxed crystal. The force constants come from a coarser k-mesh than usual, and are corrected by the change that r²SCAN shows between the two. The field's k-mesh was a little too coarse. So the response is corrected by two thirds of the change that r²SCAN shows from that mesh to a converged one, since HSE06's electronic permittivity changed by about that share in our tests. Uncorrected, its mean is 9.55.", "Electronic permittivity ε∞, with the ions held: 9.70 in the plane of a and b and 9.89 along c, with a mean of 9.76. Well below the gap and above the vibrations, the mean gives a refractive index of 3.124, and the birefringence is 0.031, with the higher index for a field along c.", "Born charges in e, as means over directions: Zn +1.60, Ge +2.10, P −1.85.", "Static permittivity, with the ions free and the cell held: 11.2 in the plane of a and b and 11.4 along c, with a mean of 11.3. Of the 1.54 that the ions add to the mean, 0.42 comes from the vibration at 348 cm⁻¹ (kinetic energy 75% P and 18% Zn), 0.41 from that at 377 cm⁻¹ (71% P and 24% Ge) and 0.31 from that at 395 cm⁻¹ (75% P and 25% Ge). The lowest vibration that adds 0.1 or more is at 336 cm⁻¹ (80% P and 20% Zn), and adds 0.22. The polar vibrations' mean frequency, weighted by what each adds and taken over inverse squares, is 350 cm⁻¹. That leaves out those under 209 cm⁻¹, which together add only 0.02.", "Optical vibrations at Γ, without the longitudinal shift, in cm⁻¹: 100* (×2), 125*, 126, 147* (×2), 209* (×2), 251, 328, 336, 336* (×2), 348*, 375, 377* (×2), 395* (×2), 398, 411*. Those marked * are infrared-active. The lowest one's kinetic energy is 61% Zn, 21% P and 18% Ge, and the highest one's 81% P and 19% Ge. With the field that a long polar wave brings, the highest frequency in any direction is 419 cm⁻¹."]}, "run_times": {"this_calculation": ["Our DFT code, HSEsol DFPT Γ-point phonons with their ground state (8 atoms, 75 k-points): 8.3 min on 16 vCPUs (AMD EPYC).", "Our DFT code, r²SCAN DFPT Γ-point phonons with their ground state, 2 runs (8 atoms): 55 s (75 k-points) and 60 s (5×5×5 k-mesh) on 16 vCPUs.", "Our DFT code, HSEsol single point (8 atoms, 32 k-points): 33 s on 16 vCPUs (Intel Xeon).", "Our DFT code, HSEsol DFPT permittivity and Born charges with their ground state (8 atoms, 32 k-points): 11 min on 16 vCPUs (Intel Xeon).", "Our DFT code, HSEsol DFPT permittivity and Born charges with their ground state (8 atoms, 147 k-points): 16 min on 32 vCPUs (AMD EPYC).", "Our DFT code, r²SCAN DFPT permittivity and Born charges with their ground state (8 atoms, 32 k-points): 65 s on 4 vCPUs (Intel Xeon).", "Our DFT code, r²SCAN DFPT permittivity and Born charges with their ground state, 2 runs (8 atoms): 46 s (147 k-points) and 87 s (5×5×5 k-mesh, 6×6×6 k-mesh for the field's response in a reduced basis) on 16 vCPUs (Intel Xeon).", "Together these used 15 vCPU-hours."]}}